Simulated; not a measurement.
{"formula": "La3Ni2Zn9", "space_group": "Immm", "property": "relaxed structure and formation energy", "method": {"name": "r²SCAN", "program": "dft", "known_error": "On alloys and other crystals with few anions or none in our tests, it missed measured formation enthalpies by 0.05 eV per atom and volumes by 1.5% on average. Its competing phases and elements may have used any of our builds. Put on one zero, their energies agreed within 0.13 meV per atom in nine of ten, but about one magnetic run in fifty ended in another state."}, "notes": ["A learned potential took the relaxation's first steps, and DFT finished it. No distortion of lower symmetry was looked for, except any that an order of spins or orbitals brings, so the crystal may be unstable against one.", "The hull is built from a list of measured and predicted phases of these elements, in the same method. Most of those were relaxed by a learned potential and then loosely by DFT, which in a few left the potential's cell as it was.", "In our tests the cohesive energies of 22 transition metals missed by 0.4 eV per atom on average, and a compound carries its elements' errors in proportion.", "The states at the Fermi level are averaged over about 0.1 eV.", "A label such as La1 counts that element's sites, in the structure's order.", "The formation energy is relative to double hcp La, ferromagnetic fcc Ni and hcp Zn.", "Our list of phases has no other structure of this formula, so none was compared."], "values": {"formation_energy_eV_per_atom": -0.323, "energy_above_hull_meV_per_atom": 61, "cohesive_energy_eV_per_atom": 2.78, "band_gap_eV": 0.0, "states_at_fermi_level_per_eV_per_atom": 0.54, "unenhanced_sommerfeld_coefficient_mJ_per_K2_per_mol_of_atoms": 1.26, "density_g_per_cm3": 7.22, "volume_Å3_per_atom": 18.44, "magnetic_order": "none", "dimensions_of_bonding": 3, "is_polar": false, "nearest_neighbours_Å": {"Ni–Zn": 2.49, "Zn–Zn": 2.5, "La–Zn": 3.04}, "neighbours": {"La1": "12 Zn (4 at 3.04 and 8 at 3.31 Å), 4 Ni at 3.48 Å and 2 La at 3.97 Å", "La2": "14 Zn at 3.09 to 3.59 Å, 2 Ni at 3.12 Å and 1 La at 3.97 Å", "Ni": "8 Zn (2 at 2.49, 4 at 2.65 and 2 at 2.88 Å) and 4 La (2 at 3.12 and 2 at 3.48 Å)", "Zn1": "4 Zn at 2.50 Å, 4 Ni at 2.88 Å and 4 La at 3.29 Å", "Zn2": "5 Zn (3 at 2.50 to 2.57 and 2 at 2.90 to 3.04 Å), 2 Ni at 2.65 Å and 4 La (1 at 3.04, 2 at 3.09 and 1 at 3.59 Å)", "Zn3": "1 Ni at 2.49 Å, 4 Zn (2 at 2.57, 1 at 2.74 and 1 at 2.90 Å) and 5 La (2 at 3.18, 1 at 3.27 and 2 at 3.31 Å)"}, "shortest_distances_of_other_pairs_Å": {"Ni–Ni": 3.79}, "lowest_mixture_of_other_formulas": [{"formula": "LaZn4", "space_group": "Cmcm", "share_of_atoms": 0.476, "formation_energy_eV_per_atom": -0.372, "structure_is_from": "the Materials Project"}, {"formula": "LaNiZn2", "space_group": "Cmcm", "share_of_atoms": 0.381, "formation_energy_eV_per_atom": -0.406, "structure_is_by_analogy": true}, {"formula": "LaNi2Zn3", "space_group": "P6/mmm", "share_of_atoms": 0.143, "formation_energy_eV_per_atom": -0.367, "structure_is_by_analogy": true}], "energy_above_that_mixture_meV_per_atom": 61}, "structure": {"cell": {"a": 4.34, "b": 9.231, "c": 12.886}, "sites": [["La", "2a", 0, 0, 0], ["La", "4i", 0, 0, 0.3078], ["Ni", "4h", 0, 0.2053, 0.5], ["Zn", "2d", 0.5, 0, 0.5], ["Zn", "8l", 0, 0.2848, 0.1181], ["Zn", "8l", 0, 0.3515, 0.338]], "relaxed_in": "r²SCAN", "before_relaxation": {"source": "a calculated one from the Alexandria database", "space_group": "Immm", "cell": {"a": 4.399, "b": 9.388, "c": 12.82}, "sites": [["La", "2a", 0, 0, 0], ["La", "4i", 0, 0, 0.3092], ["Ni", "4h", 0, 0.2028, 0.5], ["Zn", "2d", 0.5, 0, 0.5], ["Zn", "8l", 0, 0.2842, 0.1194], ["Zn", "8l", 0, 0.354, 0.3376]]}}, "notes_on_the_results": {"notes": ["No lower state came from starting with parallel or opposed spins."]}, "run_times": {"relaxation_and_ground_state": ["The learned potential PET-OMat, first guess at the structure, which DFT may not use (14 atoms): 13 s on 4 vCPUs (AMD EPYC).", "r²SCAN single point, 4 runs (14 atoms): from 13 s (135 k-points, light settings) to 67 s (45 k-points, spin-polarised) on 4 vCPUs (Intel Xeon), summing to 1.9 min.", "r²SCAN single point, 10 runs: from 11 s (14 atoms, 135 k-points, spin-polarised, light settings) to 61 s (28 atoms, 72 k-points, spin-polarised, light settings) on 16 vCPUs (Intel Xeon), summing to 5.8 min.", "r²SCAN relaxation (14 atoms, 144 k-points, 6 steps): 20 s on 16 vCPUs (Intel Xeon).", "r²SCAN single point with band energies (14 atoms, 189 k-points, bands at 161 k-points): 30 s on 16 vCPUs (Intel Xeon).", "Together these used 1.9 vCPU-hours."]}}